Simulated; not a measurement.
{"formula": "LuH3", "space_group": "P-3c1", "property": "surface energy and work function", "of": {"face": "(0 0 0 1)", "termination": "3 H, with H at 0.63 Å beneath it as cut"}, "method": {"name": "r²SCAN on a slab", "program": "dft", "known_error": "In our r²SCAN tests, work functions were 0.2 eV too low on average and up to 0.7 (37 faces of 16 crystals), and five elements' mean surface energies within 21% of measurement; compounds' are untested."}, "notes": ["The surface stress is rough: in our test on one face of a metal, it went from 0.8 to 1.9 N/m with the mesh and the thickness.", "The cut breaks 18.6 Lu–H (2.18 Å) bonds per nm², for the two new faces together.", "The slab is bare and stoichiometric. A learned potential (PET-OMat) chose its cut and starting positions, from which r²SCAN relaxed it. A reconstruction may have been missed, and no other thickness was tried."], "caution": "Some of these results are doubtful; see the notes after them.", "values": {"surface_energy_J_per_m2": 0.61, "work_function_eV": null, "tensile_surface_stress_averaged_over_directions_N_per_m": 1.6, "outer_atoms_move_out_from_slab_middle_A": {"H": 0.03}}, "structure": {"cell": {"a": 6.101, "c": 6.387}, "sites": [["Lu", "6f", 0.3381, 0, 0.25], ["H", "2a", 0, 0, 0.25], ["H", "4d", "1/3", "2/3", 0.1883], ["H", "12g", 0.0345, 0.3546, 0.9104]], "relaxed_in": "r²SCAN", "starting_structure": "a calculated one from the Materials Project", "slab": {"atoms": 48, "thickness_A": 12.8, "surface_cell": {"a": 6.1, "b": 6.1, "gamma": 120.0}}}, "ground_state": {"method": "r²SCAN", "program": "dft", "energy_above_hull_meV_per_atom": 0, "magnetic_order": "none"}, "notes_on_the_results": {"notes": ["The crystal has next to no gap, but the slab has one of 0.91 eV, and its Fermi level is taken at the middle of that. So its levels are unreliable, and aren't given as values.", "The remaining notes are on the crystal's structure and ground state.", "The ground state's bands, in r²SCAN, touch or overlap only slightly, and that functional can close a real gap."]}, "run_times": {"this_property": ["The learned potential PET-OMat, first guess at the structure, which DFT may not use (24 atoms): 9 s on 4 vCPUs (Intel Xeon).", "The learned potential PET-OMat, screening and relaxations of candidate slabs, 4 runs: from 2.2 min (at most 112 atoms, 1 face) to 6.0 min (at most 200 atoms, 4 faces) on 16 vCPUs (AMD EPYC), summing to 16 min.", "r²SCAN relaxation in a fixed cell, 3 runs (cell with vacuum): from 27 s (48 atoms, 36 k-points, 4 steps) to 1.7 min (72 atoms, 30 k-points, 5 steps) on 16 vCPUs, summing to 2.6 min.", "r²SCAN single point, 6 runs: from 11 s (24 atoms, 891 k-points) to 70 s (72 atoms, 63 k-points, cell with vacuum) on 16 vCPUs, summing to 3.3 min.", "r²SCAN single point with band energies, 3 runs (cell with vacuum): from 19 s (48 atoms, 81 k-points, bands at 8 k-points) to 86 s (72 atoms, 63 k-points, bands at 20 k-points) on 16 vCPUs (AMD EPYC), summing to 2.4 min.", "Together these used 6.5 vCPU-hours.", "These runs were for 3 cuts of its faces together."]}}